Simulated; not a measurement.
{"formula": "Cs2LiGaP2", "space_group": "Ibam", "property": "Bader charges", "method": {"name": "r²SCAN+rVV10, with Bader's analysis of the density", "program": "our DFT code", "known_error": "In our tests on over 100 crystals, our DFT code's and VASP's mean charges of an element differed by 0.01 e in the median, and by about 0.3 e at most, in perchlorates, where our DFT code's match a calculation with all the electrons."}, "notes": ["A Bader charge is not an oxidation state: in a salt it's usually smaller, and in an alloy it also counts how the atoms share the space.", "Our own script averages the atoms' charges, and gives any maximum of the density on a bond between two like atoms of a non-metal or metalloid to those atoms.", "The remaining notes are on the crystal's structure and ground state.", "The gap in r²SCAN+rVV10 is typically 20 to 30% too narrow, by our tests."], "values": {"mean_charges_e": {"Cs": 0.69, "Li": 0.87, "Ga": 0.78, "P": -1.51}, "mean_basin_volumes_Å3": {"Cs": 36.2, "Li": 3.9, "Ga": 14.5, "P": 34.7}}, "structure": {"cell": {"a": 6.286, "b": 16.334, "c": 6.238}, "sites": [["Cs", "8j", 0.2289, 0.1733, 0], ["Li", "4a", 0, 0, 0.25], ["Ga", "4b", 0.5, 0, 0.25], ["P", "8j", 0.2194, 0.4222, 0]], "relaxed_in": "r²SCAN+rVV10", "starting_structure": "a calculated one, made by putting other elements into a structure from the Materials Project or the Crystallography Open Database and relaxing it with the learned potential PET-OMat"}, "ground_state": {"method": "r²SCAN+rVV10", "program": "our DFT code", "energy_above_hull_meV_per_atom": 0, "magnetic_order": "none"}, "run_times": {"this_property": ["Our DFT code, r²SCAN+rVV10 single point with Bader charges (12 atoms, 120 k-points): 31 s on 4 vCPUs (Intel Xeon)."]}}